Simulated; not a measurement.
{"formula": "K2Ag2HfS4", "space_group": "C222", "property": "refractive index and optical absorption", "method": {"name": "r²SCAN+rVV10 by independent particles, moved to HSE06's gap, without excitons, local fields, phonons or spin–orbit coupling", "program": "dft", "known_error": "In our tests on 54 crystals with direct gaps over 1.2 eV, it missed the refractive index measured below the gap by 3% on average, while Abbe numbers were about a quarter too high, and absorption near the edge was often only half the measured."}, "notes": ["The onsets share the error of HSE06's gap. In our tests on nine compounds of Cu with an early transition metal, HSE06 was usually too wide, by 0.3 eV on average, and in two such oxides of Ag it was within 0.25.", "The remaining notes are on the crystal's structure and ground state.", "r²SCAN+rVV10 puts Cu's and Ag's filled d levels too high, so such a compound's gap is typically 0.6 to 1.1 eV too narrow, and can close."], "values": {"refractive_index_at_long_wavelengths": 2.17, "electronic_permittivity": 4.72, "refractive_index_at_589_nm": 2.28, "refractive_index_at_589_nm_by_polarisation": {"along a": 2.29, "along b": 2.26, "along c": 2.29}, "birefringence_at_long_wavelengths": 0.037, "birefringence_at_589_nm": 0.038, "abbe_number": 15, "onset_of_direct_absorption_at_1_per_μm_eV": 3.34, "onset_above_band_gap_eV": 0.52, "onset_of_direct_absorption_at_10_per_μm_eV": 3.99, "direct_absorption_at_589_nm_per_μm": 0, "efficiency_of_an_ideal_solar_cell_0.5_μm_thick_by_direct_absorption_percent": 1.6}, "structure": {"cell": {"a": 5.972, "b": 13.038, "c": 5.945}, "sites": [["K", "4k", 0.25, 0.25, 0.2642], ["Ag", "2a", 0, 0, 0], ["Ag", "2c", 0.5, 0, 0.5], ["Hf", "2b", 0, 0.5, 0], ["S", "8l", 0.2272, 0.3887, 0.7727]], "relaxed_in": "r²SCAN+rVV10", "starting_structure": "a calculated one, made by putting other elements into a structure from the Materials Project or the Crystallography Open Database and relaxing it with the learned potential PET-OMat"}, "ground_state": {"method": "r²SCAN+rVV10", "program": "dft", "energy_above_hull_meV_per_atom": 44, "magnetic_order": "none"}, "notes_on_the_results": {"notes": ["Every transition is moved up by 0.68 eV, which makes the least direct gap 3.30 eV, as in HSE06. The band gap in HSE06 is 2.81 eV, and without phonons nothing is absorbed between the two.", "The transition across r²SCAN+rVV10's least direct gap, at Γ, is allowed: its Kane energy 2|p|²/m is 1.18 eV, as a mean over polarisations (0.00 along a, 3.5 along b and 0.00 along c).", "Some polarisation reaches 1 per μm at 3.30 eV, and at 3.61 eV all of them do, a spread of 0.31 eV. By axis, it is first reached at 3.55 eV along a, 3.30 eV along b and 3.61 eV along c.", "Up to 10 eV, the mean ε₂, smoothed by 0.1 eV, has peaks of 7.2 at 4.8 eV and 5.3 at 8.0 eV.", "Sunlight (AM1.5G) offers 3.0 mA/cm² above the band gap of 2.81 eV, of which a film 500 nm thick on a mirror, with no reflection at its front, absorbs 0.7 by direct transitions. With only the radiative loss of a perfect absorber with that gap, a film's efficiency would be 1.6%. With so indirect a gap a real film also absorbs with a phonon's help, as silicon does, and could be far more efficient."]}, "run_times": {"this_property": ["HSE06 single point with band energies (9 atoms, 36 k-points, bands at 2 k-points): 22 s on 16 vCPUs (Intel Xeon).", "r²SCAN+rVV10 single point with independent-particle optics (9 atoms, 96 k-points, 48-point k-mesh for the optics, 101 bands, k·p interpolation between the k-points): 72 s on 4 vCPUs (Intel Xeon).", "r²SCAN+rVV10 single point with independent-particle optics (9 atoms, 96 k-points, 1 k-point for the optics, 24 empty bands): 55 s on 4 vCPUs (Intel Xeon).", "Together these used 14 vCPU-minutes."]}}